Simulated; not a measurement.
{"formula": "La2Au17", "space_group": "R-3m", "property": "orbital make-up of the electronic states", "method": {"name": "r²SCAN, with Löwdin's projections of the states", "program": "our DFT code", "known_error": "In our tests on 61 crystals, our DFT code and VASP agreed within 0.05 eV on a centre and 1 point on a share nine times in ten, but another choice of orbitals often changes a share by 10 to 60% of itself, and typically moves a centre by 0.1 eV, or by 0.3 for an early metal's d and 0.7 for a metal's p."}, "notes": ["Our DFT code projects the states on free atoms' orbitals, made orthogonal by Löwdin's method, and our own script averages over energy, so counts and shares are approximate.", "A shell's centre is the mean energy of the middle 80% of its filled states, over all its element's atoms, and its marks are the means around their 10% and 90% points. Its count includes its share of the bonds, so a formally empty shell has one too.", "Energies are from the Fermi level, and states are counted down to −12 eV, or −17 for La 5d. A shell may have gaps between its marks, so its centre is a mean and needn't be a level. Weight in a distant band can pull a mark far out, and the centre too.", "Densities of states are of both spins, and are converged to about 5%, except beside narrow peaks and in dips. Those at the Fermi level are averaged over about 0.1 eV, so beside a steep edge they take in its tail.", "The d shell of La is wide enough to take in part of the neighbours' states, so its weight in the filled states and at the Fermi level can be too high.", "The f shell of La is empty in the free atom, so its count is mixed in from other states, and its weight in the filled states and at the Fermi level depends much on the projection.", "These states are calculated without spin–orbit coupling, which would split Au 5d."], "caution": "Some of these results are doubtful; see the notes after them.", "structure": {"cell": {"a": 9.594, "c": 14.188}, "sites": [["La", "6c", 0, 0, 0.337], ["Au", "6c", 0, 0, 0.1029], ["Au", "9d", 0.5, 0, 0.5], ["Au", "18f", 0.3024, 0, 0], ["Au", "18h", 0.1613, 0.8387, 0.4817]], "relaxed_in": "r²SCAN", "starting_structure": "a calculated one from the Alexandria database"}, "values": {"filled_shells": {"La 5d": {"electrons_per_atom": 1.9, "centre_eV": -3.47, "lower_mark_eV": -6.6, "upper_mark_eV": -0.4}, "La 4f": {"electrons_per_atom": 0.2, "centre_eV": -2.58, "lower_mark_eV": -5.7, "upper_mark_eV": -0.2}, "Au 5d": {"electrons_per_atom": 9.7, "centre_eV": -4.49, "lower_mark_eV": -6.4, "upper_mark_eV": -2.6}}, "states_at_the_fermi_level_per_eV_per_atom": 0.4, "mean_states_per_eV_per_atom_in_ranges_from_the_fermi_level": {"−1.5 to 0 eV": 0.3, "−0.3 to 0 eV": 0.33, "0 to 0.3 eV": 0.36, "0 to 1.5 eV": 0.98}, "shares_at_the_fermi_level_percent": {"Au 5d": 23, "La 5d": 19, "La 4f": 3, "the rest": 54}, "states_at_the_fermi_level_per_eV_per_atom_of_its_element": {"La 5d": 0.74, "La 4f": 0.13, "Au 5d": 0.1}}, "ground_state": {"method": "r²SCAN", "program": "our DFT code", "energy_above_hull_meV_per_atom": 26, "magnetic_order": "none"}, "notes_on_the_results": {"notes": ["Within 1.5 eV of the Fermi level the density of states, per eV and atom and averaged over about 0.1 eV, is highest (4.54) at the upper end of that range. Within 1.5 eV of the Fermi level it is lowest (0.20) at −0.35 eV.", "The rest of the states lies in shells that aren't named, such as most elements' outer s, or in no orbital, as between the atoms. At the Fermi level it is so large that the named shells are a poor description. Most metals' empty p shells aren't projected on, so their neighbours' counts and shares take in part of that weight."]}, "run_times": {"this_property": ["Our DFT code, r²SCAN single point with density of states (19 atoms, 5×5×5 k-mesh, 9×9×9 k-mesh for the density of states): 84 s on 16 vCPUs (Intel Xeon)."]}}